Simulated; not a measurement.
{"formula": "Rb4HgBi2", "space_group": "R-3m", "property": "refractive index and optical absorption", "method": {"name": "r²SCAN+rVV10 by independent particles, moved to HSE06's gap, without excitons, local fields, phonons or spin–orbit coupling", "program": "dft", "known_error": "In our test on PbTe, whose gap spin–orbit coupling nearly closes, this method falsely made it a solar cell of 28% efficiency."}, "notes": ["If p, d or f levels of Hg and Bi form a band edge, spin–orbit coupling mixes them, which can brighten a weak or forbidden transition, though not one that parity forbids, and can shrink the spread between polarisations.", "The onsets share the error of HSE06's gap. In our tests on 56 compounds of Tl, Pb or Bi, HSE06 without spin–orbit coupling missed the measured gap by 0.5 eV on average, and was usually too wide.", "The remaining notes are on the crystal's structure and ground state.", "The ground state's two gaps alone don't show whether spin–orbit coupling has inverted the bands.", "Without spin–orbit coupling, the gap in r²SCAN+rVV10 of a compound of Pb, Bi or Po can be far wider than the real one, as it is in PbTe and Bi₂Te₃.", "With spin–orbit coupling a gap in r²SCAN+rVV10 is usually too narrow, unless the bands are inverted, so it needn't be nearer the real one than the gap without."], "caution": "Some of these results are doubtful; see the notes after them.", "structure": {"cell": {"a": 6.275, "c": 30.921}, "sites": [["Rb", "6c", 0, 0, 0.2076], ["Rb", "6c", 0, 0, 0.3792], ["Hg", "3a", 0, 0, 0], ["Bi", "6c", 0, 0, 0.0886]], "relaxed_in": "r²SCAN+rVV10", "starting_structure": "a calculated one from the Open Quantum Materials Database"}, "values": {"refractive_index_at_long_wavelengths": 2.56, "electronic_permittivity": 6.57, "refractive_index_at_589_nm": 3.78, "refractive_index_at_589_nm_by_polarisation": {"across c": 2.55, "along c": 5.47}, "birefringence_at_long_wavelengths": 0.828, "birefringence_at_589_nm": 2.923, "abbe_number": null, "onset_of_direct_absorption_at_1_per_μm_eV": 1.52, "onset_above_band_gap_eV": 0.6, "onset_of_direct_absorption_at_10_per_μm_eV": 2.07, "direct_absorption_at_589_nm_per_μm": 13, "efficiency_of_an_ideal_solar_cell_0.5_μm_thick_by_direct_absorption_percent": 18.8}, "ground_state": {"method": "r²SCAN+rVV10", "program": "dft", "energy_above_hull_meV_per_atom": 0, "magnetic_order": "none"}, "notes_on_the_results": {"notes": ["Spin–orbit coupling takes much of HSE06's gap, so this spectrum, which lacks it, may be far from the real one.", "Every transition is moved up by 0.24 eV, which makes the least direct gap 0.98 eV, as in HSE06. The band gap in HSE06 is 0.93 eV, and without phonons nothing is absorbed between the two.", "The transition across r²SCAN+rVV10's least direct gap, at Γ, is forbidden or nearly so: its Kane energy 2|p|²/m is under 0.01 eV. The first transition at that point whose mean Kane energy is 1 eV or more lies 0.55 eV higher.", "Direct absorption that is under 1 per μm, but can still matter in a thick piece, begins at the least direct gap of 0.98 eV.", "Some polarisation reaches 1 per μm at 1.50 eV, and at 1.66 eV all of them do, a spread of 0.16 eV. By axis, it is first reached at 1.50 eV across c and 1.66 eV along c.", "Up to 8 eV, the mean ε₂, smoothed by 0.1 eV, has peaks of 12 at 2.6 eV, 9.1 at 3.2 eV and 2.7 at 5.9 eV.", "Light of 589 nm lies above the direct gap, so the index there is the real part of a complex one, which we haven't tested and which can change fast with the wavelength. The mean index doesn't rise from 656 nm to 486, where it is 3.30 and 3.17, so it has no Abbe number.", "Sunlight (AM1.5G) offers 51.9 mA/cm² above the band gap of 0.93 eV, of which a film 500 nm thick on a mirror, with no reflection at its front, absorbs 32.6 by direct transitions. With only the radiative loss of a perfect absorber with that gap, a film's efficiency would be 18.8%.", "Spin–orbit coupling, which is left out, narrows the least direct gap by 0.49 eV, and may move the onsets by as much. A solar cell's efficiency could be far from this one.", "Spin–orbit coupling may invert these bands, which would make this spectrum's edge false."]}, "run_times": {"this_property": ["HSE06 single point with band energies (7 atoms, 49 k-points, bands at 3 k-points): 38 s on 16 vCPUs (Intel Xeon).", "r²SCAN+rVV10 single point with independent-particle optics (7 atoms, 108 k-points, 101 bands, k·p interpolation between the k-points): 39 s on 4 vCPUs (Intel Xeon).", "r²SCAN+rVV10 single point with independent-particle optics (7 atoms, 108 k-points, 1 k-point for the optics, 15 empty bands): 34 s on 4 vCPUs (Intel Xeon).", "Together these used 15 vCPU-minutes."]}}